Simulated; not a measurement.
{"series": "the step H in the O vacancy → the vacancy + H on a nearby anion, in a cell of charge +1, at the O vacancy of amorphous HfO₂ in a stack of amorphous HfO₂ on amorphous In₃GaZn₂O₈, by its depth at interface 1, amorphous In₃GaZn₂O₈ under amorphous HfO₂", "what_changes": "its depth, and with it the local bonds and strain, which differ from site to site", "about": "These values are gathered from the members' own records, and the series may have further members that aren't given here. A pair of members is compared in the methods that have both. The methods disagree on it if two put it in opposite orders, each by more than any stated margin, and it's otherwise too close to tell if one is within that margin. Signs are counted likewise. A percentage is null where the mean size is within the margin. Agreement between methods doesn't show that they're right.", "quantities": [{"quantity": "the barrier from the start, in eV", "methods_and_checks": ["Plane-wave PAW DFT, with waves that fade out about a cutoff of 510 eV and end at 561, the one k-point (¼, ¼, ¼) and 0.01 eV of Gaussian smearing. A learned potential proposed each route, and r²SCAN and HSE06 each relaxed its ends and its elastic band, unless a member's note says otherwise. The other hybrids are single points on HSE06's path, and the other functionals on r²SCAN's. Each member has its own lowest route, so the partner atoms can differ, as well as what the series changes. A route has a start and an end. Each is this route's own local minimum, with the reactants or the products side by side, and their lowest form can lie well under it. Against 10 measured activation energies of H₂'s reaction with dangling bonds and of the H's loss, with zero-point terms, HSE06 was 0.35 eV off on average (16% of their size). That missed our marks, but beat predicting no change between like cases. The others' mean misses were: HISS 0.36 eV (17%), r²SCAN 0.39 eV (18%). At the Si and Ge of a channel, its barriers counted from H₂ in the gas were on average 0.33 eV too low (21%), and its energies to free an H atom 0.48 eV too high (18%). Some of the measured barriers count from H₂ dissolved in the oxide, which could move that first error by 0.1 eV (6%) either way. Those are all in Si, SiGe, SiC or SiO₂, and no other material's, passivant's or step's energy was checked."], "members": [{"member": "at a depth of 0.1 Å (O113, which was bonded to two Hf and one Zn)", "HSE06": 1.36, "HISS": 1.53, "r²SCAN": 1.4}, {"member": "at a depth of 2.0 Å (O193, which was bonded to three Hf and one Zn)", "note": "In r²SCAN an atom over 5 Å away moves by over 0.4 Å between the ends, so the energies may include a change in the stack itself. In r²SCAN another route's end, with the products placed otherwise, lies 1.69 eV under this one's, so the barrier from there is that much higher. The two paths differ in whether In5–O260 changes, so some of the functionals' spread may come from that.", "HSE06": 1.92, "HISS": 2.17, "r²SCAN": 1.87}, {"member": "at a depth of 5.1 Å (O221, which was bonded to two Hf)", "note": "In HSE06 and r²SCAN an atom over 5 Å away moves by over 0.4 Å between the ends, so the energies may include a change in the stack itself. The two paths differ in whether In5–O195, In9–O218 and In27–O240 change, so some of the functionals' spread may come from that.", "HSE06": 2.64, "HISS": 2.86, "r²SCAN": 2.63}], "agreement": {"margin": 0.05, "all methods": {"on_each_member's_sign": {"agree": 3, "disagree": 0}, "on_each_pair's_order": {"agree": 3, "disagree": 0}}, "HISS against HSE06": {"on_each_member's_sign": {"agree": 3, "disagree": 0}, "on_each_pair's_order": {"agree": 3, "disagree": 0}, "mean_difference": 0.213, "mean_absolute_difference_as_percent_of_the_mean_size": 10.8, "mean_absolute_difference_in_changes_between_members_as_percent_of_their_mean_size": 6.3}, "r²SCAN against HSE06": {"on_each_member's_sign": {"agree": 3, "disagree": 0}, "on_each_pair's_order": {"agree": 3, "disagree": 0}, "mean_difference": -0.00667, "mean_absolute_difference_as_percent_of_the_mean_size": 1.7, "mean_absolute_difference_in_changes_between_members_as_percent_of_their_mean_size": 7.0}}}]}